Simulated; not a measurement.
{"formula": "ScCrC2", "space_group": "P6_3/mmc", "property": "Bader charges", "method": {"name": "r²SCAN, with Bader's analysis of the density", "program": "our DFT code", "known_error": "In our tests on over 100 crystals, our DFT code's and VASP's mean charges of an element differed by 0.01 e in the median, and by about 0.3 e at most, in perchlorates, where our DFT code's match a calculation with all the electrons."}, "notes": ["A Bader charge is not an oxidation state: in a salt it's usually smaller, and in an alloy it also counts how the atoms share the space.", "Our own script averages the atoms' charges, and gives any maximum of the density on a bond between two like atoms of a non-metal or metalloid to those atoms.", "Electrons between the atoms, as in an electride, count as an atom's unless the density has a maximum there.", "The remaining notes are on the crystal's structure and ground state.", "r²SCAN puts the magnetic metals Cr, Fe and Co too low in energy beside many of their compounds, so one that has been made can seem unstable, most of all where that element is among its competing phases.", "r²SCAN can give a metal moments that are too large, or that the real one lacks, and can choose the wrong order."], "structure": {"cell": {"a": 3.266, "c": 9.007}, "sites": [["Sc", "2a", 0, 0, 0], ["Cr", "2c", "1/3", "2/3", 0.25], ["C", "4f", "1/3", "2/3", 0.6651]], "relaxed_in": "r²SCAN", "starting_structure": "a calculated one from the Materials Project"}, "values": {"mean_charges_e": {"Sc": 1.67, "Cr": 1.08, "C": -1.38}, "mean_basin_volumes_Å3": {"Sc": 9.5, "Cr": 9.3, "C": 11.4}}, "ground_state": {"method": "r²SCAN", "program": "our DFT code", "energy_above_hull_meV_per_atom": 1, "magnetic_order": "antiferromagnetic"}, "notes_on_the_results": {"notes": ["The remaining notes are on the crystal's structure and ground state.", "The crystal's relaxation began in space group Pmmn with 16 atoms in the primitive cell, and ended within 0.03 Å of the higher symmetry of space group P6_3/mmc."]}, "run_times": {"this_property": ["Our DFT code, r²SCAN single point with Bader charges (32 atoms, 288 k-points, spin-polarised): 5.8 min on 16 vCPUs (AMD EPYC)."]}}